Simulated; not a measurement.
{"formula": "Sc5ZnAl4", "space_group": "P4/mmm", "property": "orbital make-up of the electronic states", "method": {"name": "r²SCAN, with Löwdin's projections of the states", "program": "our DFT code", "known_error": "In our tests on 61 crystals, our DFT code and VASP agreed within 0.05 eV on a centre and 1 point on a share nine times in ten, but another choice of orbitals often changes a share by 10 to 60% of itself, and typically moves a centre by 0.1 eV, or by 0.3 for an early metal's d and 0.7 for a metal's p."}, "notes": ["Our DFT code projects the states on free atoms' orbitals, made orthogonal by Löwdin's method, and our own script averages over energy, so counts and shares are approximate.", "A shell's centre is the mean energy of the middle 80% of its filled states, over all its element's atoms, and its marks are the means around their 10% and 90% points. Its count includes its share of the bonds, so a formally empty shell has one too.", "In our tests against measurement (in arXiv:1505.05245 and arXiv:2007.11150), r²SCAN put the d states of Zn and Cd 1.6 to 3.2 eV too high.", "Energies are from the Fermi level, and states are counted down to −17 eV. A shell may have gaps between its marks, so its centre is a mean and needn't be a level. Weight in a distant band can pull a mark far out, and the centre too.", "Densities of states are of both spins, and are converged to about 5%, except beside narrow peaks and in dips. Those at the Fermi level are averaged over about 0.1 eV, so beside a steep edge they take in its tail.", "The rest of the states lies in shells that aren't named, such as most elements' outer s, or in no orbital, as between the atoms. Most metals' empty p shells aren't projected on, so their neighbours' counts and shares take in part of that weight.", "The d shell of Sc is wide enough to take in part of the neighbours' states, so its weight in the filled states and at the Fermi level can be too high."], "values": {"filled_shells": {"Sc 3d": {"electrons_per_atom": 2.0, "centre_eV": -1.78, "lower_mark_eV": -4.8, "upper_mark_eV": -0.3}, "Zn 3d": {"electrons_per_atom": 9.9, "centre_eV": -7.28, "lower_mark_eV": -7.4, "upper_mark_eV": -7.1}, "Al 3p": {"electrons_per_atom": 2.4, "centre_eV": -2.65, "lower_mark_eV": -5.8, "upper_mark_eV": -0.9}}, "states_at_the_fermi_level_per_eV_per_atom": 0.44, "mean_states_per_eV_per_atom_in_ranges_from_the_fermi_level": {"−1.5 to 0 eV": 0.53, "−0.3 to 0 eV": 0.47, "0 to 0.3 eV": 0.45, "0 to 1.5 eV": 0.98}, "shares_at_the_fermi_level_percent": {"Sc 3d": 77, "Al 3p": 12, "the rest": 11}, "states_at_the_fermi_level_per_eV_per_atom_of_its_element": {"Sc 3d": 0.68, "Zn 3d": 0.019, "Al 3p": 0.13}}, "structure": {"cell": {"a": 3.352, "c": 16.939}, "sites": [["Sc", "1a", 0, 0, 0], ["Sc", "2g", 0, 0, 0.2004], ["Sc", "2g", 0, 0, 0.4036], ["Zn", "1d", 0.5, 0.5, 0.5], ["Al", "2h", 0.5, 0.5, 0.1], ["Al", "2h", 0.5, 0.5, 0.3021]], "relaxed_in": "r²SCAN", "starting_structure": "a calculated one from the Alexandria database"}, "ground_state": {"method": "r²SCAN", "program": "our DFT code", "energy_above_hull_meV_per_atom": 3, "magnetic_order": "none"}, "notes_on_the_results": {"notes": ["Within 1.5 eV of the Fermi level the density of states, per eV and atom and averaged over about 0.1 eV, is highest (1.41) at +1.30 eV. Within 1.5 eV of the Fermi level it is lowest (0.42) at +0.05 eV."]}, "run_times": {"this_property": ["Our DFT code, r²SCAN single point with density of states (10 atoms, 363 k-points, 1,600-point k-mesh for the density of states): 13 s on 16 vCPUs (AMD EPYC)."]}}